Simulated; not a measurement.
{"formula": "PrSF", "space_group": "P4/nmm", "property": "Seebeck coefficient against doping and temperature", "of": {"carriers": "holes"}, "method": {"name": "Boltzmann equation at a constant relaxation time, on r²SCAN's bands with spin–orbit coupling", "program": "VASP 6.6.1 and BoltzTraP2 26.3.1", "known_error": "In our only tests with gaps over 1 eV in r²SCAN, on three oxides and TiCoSb, whose gaps reach 2.2 eV, it fell short of all 14 measured coefficients, typically by a third."}, "notes": ["The bands are VASP's, with its own PAW files, since our DFT code can't give spin–orbit coupling with the PAW files that we made to hold 4f in the core. So their gap without the coupling can differ from the ground state's.", "BoltzTraP2 interpolated the bands from 150 k-points that symmetry leaves distinct, and misses further points near the edges by about 1 meV.", "Each mass is that of one parabolic band with as many holes and the same conductivity or Seebeck coefficient.", "The values without an axis are for grains of all orientations side by side.", "While one sign of carrier conducts, the coefficient depends on how the relaxation time changes with energy, and not on its length. The second set of values has scattering in proportion to the density of states, which in doped crystals missed measurements by more, nearly always falling short, and sometimes had the wrong sign.", "Doping only moves the Fermi level in the static crystal's bands, which is crude at 10²¹ per cm³. Phonon drag and polarons are left out, and whether the crystal can be so doped or so heated isn't calculated.", "The remaining notes are on the crystal's structure and ground state.", "Pr is calculated as trivalent, with its 4f electrons held in the core, so their moment and levels are left out. Its PAW file is pslibrary's, regenerated with an added f projector that was set by agreement with VASP.", "Pr's filled 4f level can really lie above the anions' bands, and narrow the gap greatly.", "The gap in r²SCAN is typically 20 to 30% too narrow, by our tests."], "caution": "Some of these results are doubtful; see the notes after them.", "values": {"net_doping_per_cm3": [1e+18, 1e+19, 1e+20, 1e+21], "seebeck_coefficient_microvolt_per_K": {"300 K": [522, 328, 164, 72], "600 K": [661, 464, 276, 130], "900 K": [738, 541, 347, 176]}, "seebeck_coefficient_with_scattering_by_density_of_states_microvolt_per_K": {"300 K": [426, 233, 74, 29], "600 K": [550, 353, 169, 61], "900 K": [630, 433, 242, 98]}, "seebeck_coefficient_by_axis_microvolt_per_K": {"a": {"300 K": [518, 324, 158, 71], "600 K": [654, 457, 270, 130], "900 K": [737, 539, 345, 179]}, "c": {"300 K": [596, 404, 239, 82], "600 K": [717, 519, 323, 132], "900 K": [752, 554, 356, 157]}}, "conductivity_over_relaxation_time_1e18_per_ohm_m_s": {"300 K": [0.036, 0.36, 3.1, 21], "600 K": [0.026, 0.26, 2.5, 20], "900 K": [0.022, 0.22, 2.1, 19]}, "conductivity_over_relaxation_time_by_axis_1e18_per_ohm_m_s": {"a": {"300 K": [0.052, 0.51, 4.3, 26], "600 K": [0.035, 0.35, 3.3, 26], "900 K": [0.029, 0.29, 2.8, 25]}, "c": {"300 K": [0.006, 0.06, 0.68, 9.6], "600 K": [0.0078, 0.079, 0.81, 8.6], "900 K": [0.0077, 0.077, 0.78, 7.5]}}, "undoped_seebeck_coefficient_microvolt_per_K": {"900 K": -475}, "undoped_seebeck_coefficient_with_scattering_by_density_of_states_microvolt_per_K": {"900 K": -898}, "undoped_seebeck_coefficient_by_axis_microvolt_per_K": {"a": {"900 K": -464}, "c": {"900 K": -543}}, "undoped_conductivity_over_relaxation_time_1e18_per_ohm_m_s": {"900 K": 0.0003}, "undoped_conductivity_over_relaxation_time_by_axis_1e18_per_ohm_m_s": {"a": {"900 K": 0.00038}, "c": {"900 K": 0.00012}}, "undoped_carriers_of_each_sign_per_cm3": {"900 K": 3400000000000000.0}, "fermi_level_below_the_valence_band_top_eV": {"300 K": [-0.09, -0.03, 0.05, 0.18], "600 K": [-0.25, -0.13, -0.01, 0.16], "900 K": [-0.45, -0.27, -0.09, 0.13]}, "conductivity_mass_in_electron_masses": {"300 K": [0.77, 0.79, 0.9, 1.4], "600 K": [1.1, 1.1, 1.1, 1.4], "900 K": [1.3, 1.3, 1.3, 1.5]}, "seebeck_mass_in_electron_masses": {"300 K": [1.2, 1.3, 1.5, 2.5], "600 K": [1.8, 1.8, 1.9, 2.5], "900 K": [2.2, 2.2, 2.3, 2.6]}, "highest_power_factor_over_relaxation_time_1e10_W_per_m_K2_s": {"300 K": 11, "600 K": 34, "900 K": 59}, "doping_at_that_power_factor_per_cm3": {"300 K": 1e+21, "600 K": 1e+21, "900 K": 1e+21}, "seebeck_coefficient_at_that_power_factor_microvolt_per_K": {"300 K": 72, "600 K": 130, "900 K": 176}, "with_a_coefficient_of_at_least_100_microvolt_per_K": {"highest_power_factor_over_relaxation_time_1e10_W_per_m_K2_s": {"300 K": 9.5}, "doping_at_that_power_factor_per_cm3": {"300 K": 4e+20}, "seebeck_coefficient_at_that_power_factor_microvolt_per_K": {"300 K": 101}}, "gap_of_these_bands_eV": 1.62}, "structure": {"origin_choice": 2, "cell": {"a": 3.988, "c": 6.969}, "sites": [["Pr", "2c", 0.25, 0.25, 0.2285], ["S", "2c", 0.25, 0.25, 0.6495], ["F", "2a", 0.75, 0.25, 0]], "relaxed_in": "r²SCAN", "starting_structure": "a measured one from the Crystallography Open Database"}, "ground_state": {"method": "r²SCAN", "program": "our DFT code", "energy_above_hull_meV_per_atom": 0, "magnetic_order_without_4f_moments": "none"}, "notes_on_the_results": {"notes": ["The bands have a gap of 1.62 eV, against a gap of 1.69 eV without spin–orbit coupling. The 4f electrons of Pr are held in the core. That leaves out their moments, which would scatter the carriers, and their levels, which may lie in the gap and trap them.", "Within 0.3 eV of their top, the valence bands have maxima at Γ (one valley), at Γ (one valley, 0.07 eV lower) and at Γ (one valley, 0.23 eV lower).", "The undoped values hang on the gap, and the coefficient above all on the assumption that electrons and holes have the same relaxation time. At 900 K they hold only for a perfect crystal, since a real one's defects can outnumber so few carriers. At 900 K the coefficient can be tens of μV/K off, since the sums count no state over 18 kT from the Fermi level. At 300 and 600 K the gap is too wide for the sums to give them.", "The highest power factor is sought among the dopings of 10¹⁷ to 10²¹ per cm³ that give the coefficient the carriers' own sign, and leave the Fermi level within 0.5 eV of the gap. At 300, 600 and 900 K it is still rising at one of those limits. At 300 K its coefficient is under 100 μV/K in size, so the carriers' own conduction of heat would leave a poor thermoelectric."]}, "run_times": {"this_property": ["VASP, r²SCAN single point, 2 runs (6 atoms): 19 s (75 k-points, light settings) and 63 s (192 k-points) on 4 vCPUs.", "VASP, r²SCAN single point with band energies (6 atoms, 96 k-points, bands at 90 k-points): 1.9 min on 4 vCPUs (AMD EPYC).", "VASP, r²SCAN+SOC single point with band energies, 3 runs (6 atoms, 96 k-points): from 11 min (bands at 45 k-points) to 13 min (bands at 79 k-points) on 4 vCPUs, summing to 36 min.", "BoltzTraP2, band interpolation and Boltzmann transport (6 atoms, 10 bands, 150 irreducible k-points): 7 s on 4 vCPUs (AMD EPYC).", "BoltzTraP2, band interpolation and search for valleys (6 atoms, 10 bands, 150 irreducible k-points): 5 s on 4 vCPUs (AMD EPYC).", "Together these used 2.6 vCPU-hours."]}}